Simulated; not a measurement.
{"formula": "TlBa2SbO6", "space_group": "Fm-3m", "property": "effective masses", "method": {"name": "r²SCAN without spin–orbit coupling or phonons, as the bare bands' conductivity masses, averaged over each edge's carriers at 300 K", "program": "The DFT code and BoltzTraP2 26.3.1"}, "notes": ["The distance to the next band is the least at one k-point, among the states within 0.1 eV of the edge.", "Spin–orbit coupling on its heavy atoms can change the masses markedly."], "caution": "Some of these results are doubtful; see the notes after them.", "values": {"electron_mass_mₑ": 0.12, "electron_density_of_states_mass_mₑ": 0.11, "effective_density_of_conduction_states_at_300_K_per_cm3": 9.8e+17, "conduction_bottom_at": "Γ", "distance_to_the_next_conduction_band_eV": "over 5", "hole_mass_mₑ": 2.3, "hole_density_of_states_mass_mₑ": 7.3, "effective_density_of_valence_states_at_300_K_per_cm3": 5e+20, "valence_top_at": "Γ", "distance_to_the_next_valence_band_eV": 0.0}, "structure": {"cell": {"a": 8.42}, "sites": [["Tl", "4a", 0, 0, 0], ["Ba", "8c", 0.25, 0.25, 0.25], ["Sb", "4b", 0.5, 0.5, 0.5], ["O", "24e", 0.2642, 0, 0]], "relaxed_in": "r²SCAN", "starting_structure": "a calculated one from the Open Quantum Materials Database"}, "ground_state": {"method": "r²SCAN", "program": "dft", "energy_above_hull_meV_per_atom": 5, "magnetic_order": "none"}, "notes_on_the_results": {"notes": ["Electrons, whose edge lies at Γ: 0.12 mₑ in all directions. Their density-of-states mass, with all bands and valleys, is 0.11 mₑ. At the edge's own wavevector, the next band lies 5.21 eV higher. Among the states within 0.1 eV of the edge, that vertical distance falls to about 5.14 eV.", "Three bands meet at the valence top.", "The gap of these bands, 0.21 eV, is well under HSE06's with spin–orbit coupling, 1.10, so a light band's mass is probably too light.", "The remaining notes are on the crystal's structure and ground state.", "The crystal lies 5 meV per atom above another structure of this formula, one built by analogy with a form of Ba₂LaSbO₆, in space group R-3.", "In r²SCAN, a gap as narrow as this crystal's is often half the real one, or less."], "on_the_method": {"known_error": "These bands' gap is far from HSE06's, which our tests don't cover, and a light band's mass can then be off by a factor of two or more."}}, "run_times": {"this_property": ["r²SCAN single point with band energies, 3 runs (10 atoms, 6×6×6 k-mesh): from 14 s (bands at 109 k-points) to 17 s (bands at 20 k-points) on 4 vCPUs, summing to 45 s.", "r²SCAN single point with band energies, 3 runs (10 atoms, 6×6×6 k-mesh): from 6 s (bands at 152 k-points) to 13 s (bands at 320 k-points) on 16 vCPUs (AMD EPYC), summing to 28 s.", "BoltzTraP2, band interpolation and Boltzmann transport (10 atoms, 6 bands, 274 irreducible k-points): 11 s on 4 vCPUs (Intel Xeon).", "Together these used 11 vCPU-minutes."]}}